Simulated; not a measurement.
{"formula": "NbVIrPt", "space_group": "Pmmm", "property": "Bader charges", "method": {"name": "r²SCAN, with Bader's analysis of the density", "program": "our DFT code", "known_error": "In our tests on over 100 crystals, our DFT code's and VASP's mean charges of an element differed by 0.01 e in the median, and by about 0.3 e at most, in perchlorates, where our DFT code's match a calculation with all the electrons."}, "notes": ["A Bader charge is not an oxidation state: in a salt it's usually smaller, and in an alloy it also counts how the atoms share the space.", "Our own script averages the atoms' charges, and gives any maximum of the density on a bond between two like atoms of a non-metal or metalloid to those atoms.", "Electrons between the atoms, as in an electride, count as an atom's unless the density has a maximum there.", "The values leave out spin–orbit coupling."], "caution": "The crystal's structure or ground state is in some doubt; see the notes after the results.", "structure": {"cell": {"a": 3.896, "b": 3.889, "c": 3.975}, "sites": [["Nb", "1a", 0, 0, 0], ["V", "1d", 0.5, 0, 0.5], ["Ir", "1f", 0.5, 0.5, 0], ["Pt", "1g", 0, 0.5, 0.5]], "relaxed_in": "r²SCAN", "starting_structure": "a calculated one from the Alexandria database"}, "values": {"mean_charges_e": {"Nb": 1.3, "V": 1.1, "Ir": -1.15, "Pt": -1.26}, "mean_basin_volumes_Å3": {"Nb": 12.6, "V": 9.8, "Ir": 18.9, "Pt": 18.9}}, "ground_state": {"method": "r²SCAN", "program": "our DFT code", "energy_above_hull_meV_per_atom": 35, "magnetic_order": "antiferromagnetic"}, "notes_on_the_results": {"notes": ["The remaining notes are on the crystal's structure and ground state.", "Only some starts reach its moments, and DFT often gives such a metal moments that the real one lacks, so this one's may not be real."]}, "run_times": {"this_property": ["Our DFT code, r²SCAN single point with Bader charges (8 atoms, 1,728 k-points, spin-polarised): 91 s on 16 vCPUs (AMD EPYC)."]}}